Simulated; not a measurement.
{"formula": "MnGaCr4S8", "space_group": "F-43m", "property": "electric field gradients and quadrupole couplings", "method": {"name": "r²SCAN", "program": "dft", "known_error": "In our tests on 74 crystals, none a known magnet or with a U, 83 quadrupole couplings lay typically 10% from the measured ones, but small ones can be far off, and in four salts with nearly degenerate d orbitals Fe's Mössbauer splittings were mostly 1.6 to 3 times too large."}, "notes": ["The gradients are for atoms at rest. Vzz is the tensor's principal value of largest size. A coupling is the size of eQVzz/h, for the isotope's tabulated quadrupole moment Q (Stone, IAEA, INDC(NDS)-0833, 2021). A site's number counts its element's sites in the structure's order.", "The gradients are those of the magnetic state, whose order, uneven filling of the orbitals or slight distortion can give a site a gradient or an asymmetry that the structure's symmetry forbids. Where it makes a site's atoms differ, the largest is given. An NQR line leaves out the hyperfine field of that order, which would split it.", "The remaining notes are on the crystal's structure and ground state.", "Without a U, r²SCAN can turn an insulating sulfide or selenide with moments into a metal, as r²SCAN did GaV₄S₈ in our tests, though most such metals had no gap in HSE06 either.", "r²SCAN can give a metal moments that are too large, or that the real one lacks, and can choose the wrong order."], "caution": "Some of these results are doubtful; see the notes after them.", "structure": {"cell": {"a": 10.06}, "sites": [["Mn", "4a", 0, 0, 0], ["Ga", "4c", 0.25, 0.25, 0.25], ["Cr", "16e", 0.6277, 0.6277, 0.6277], ["S", "16e", 0.3841, 0.3841, 0.3841], ["S", "16e", 0.8648, 0.8648, 0.8648]], "relaxed_in": "r²SCAN", "starting_structure": "a guess, made by putting other elements into another crystal's structure, and relaxing or resizing it with learned potentials"}, "values": {"sites": {"Mn": {"Vzz_1e21_V_per_m2": 0.0}, "Ga": {"Vzz_1e21_V_per_m2": 0.0}, "Cr": {"Vzz_1e21_V_per_m2": -0.78, "asymmetry": 0.0, "isotope": "53Cr", "quadrupole_coupling_size_MHz": 2.83, "highest_NQR_line_MHz": 1.41}, "S1": {"Vzz_1e21_V_per_m2": 8.03, "asymmetry": 0.0, "Vzz_axis": "along ⟨111⟩ (towards a neighbouring Ga)", "isotope": "33S", "quadrupole_coupling_size_MHz": 13.5, "highest_NQR_line_MHz": 6.74}, "S2": {"Vzz_1e21_V_per_m2": 0.66, "asymmetry": 0.0, "Vzz_axis": "along ⟨111⟩ (towards a neighbouring Mn)", "isotope": "33S", "quadrupole_coupling_size_MHz": 1.1, "highest_NQR_line_MHz": 0.552}}}, "ground_state": {"method": "r²SCAN", "program": "dft", "energy_above_hull_meV_per_atom": 13, "magnetic_order": "ferrimagnetic"}, "notes_on_the_results": {"notes": ["By Löwdin's projections, S1's p orbital along the axis of Vzz holds 1.43 electrons, and the two across it 1.63 each on average; S2's p orbital along the axis of Vzz holds 1.61 electrons, and the two across it 1.61 each on average. These counts move charge from anions to cations, so they compare only between sites with like neighbours, and to about 0.03 electron. In our tests such counts followed large changes of a gradient, but not always those of about 10%.", "At Cr, a coarser mesh of k-points may change the gradient by up to a quarter, or by 0.04 × 10²¹ V/m² where it is small.", "The remaining notes are on the crystal's structure and ground state.", "The ground state's Fermi level lies about 1.0 eV above a gap of about 0.4 eV, with 1 electron between them for every 14 atoms."]}, "run_times": {"this_property": ["r²SCAN single point with electric field gradients (14 atoms, 9×9×9 k-mesh, spin-polarised): 29 s on 16 vCPUs (AMD EPYC).", "r²SCAN single point with electric field gradients (14 atoms, 7×7×7 k-mesh, spin-polarised): 62 s on 4 vCPUs (AMD EPYC).", "r²SCAN single point (14 atoms, 7×7×7 k-mesh, spin-polarised): 73 s on 4 vCPUs (AMD EPYC).", "Together these used 17 vCPU-minutes."]}}